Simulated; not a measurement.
{"formula": "K2Cd(CN)4", "space_group": "Fd-3m", "property": "formation and cohesive energy", "units": {"formation energy": "eV per atom", "cohesive energy": "eV per atom"}, "notes": ["These energies are for 0 K, without zero-point motion, and without spin–orbit coupling unless their method names it.", "The starting structure is a calculated one from the Materials Project, with 22 atoms in the primitive cell.", "A method without structure_from relaxed the crystal itself. Its time sums all of its runs on this crystal, with any search of magnetic orders. A method with structure_from starts from that ground state, whose runs its time leaves out, and so does one with relaxed_again_from, which then relaxes the crystal by its own method. Runs on elements and free atoms, which many crystals share, are mostly left out too. Machines differ, so like runs' times can differ severalfold. K-points are counted before symmetry."], "calculated": {"the local density approximation": [{"method": "LDA", "program": "our DFT code", "notes": ["Its PAW files were made for PBE, and in tests two programs' LDA formation energies typically differed by 0.01 eV per atom, and by 0.02 in oxides."], "values": {"formation energy": -0.011}, "vCPU_hours": 0.23, "longest_run": "Our DFT code, LDA relaxation (22 atoms, 3×3×3 k-mesh, 6 steps): 45 s on 4 vCPUs (Intel Xeon)"}], "GGAs": [{"method": "BLYP", "program": "our DFT code", "values": {"formation energy": -0.185}, "vCPU_hours": 0.19, "longest_run": "Our DFT code, BLYP single point with band energies (22 atoms, 16 k-points, bands at 18 k-points): 49 s on 4 vCPUs (Intel Xeon)"}, {"method": "PBE", "program": "our DFT code", "values": {"formation energy": -0.061}, "vCPU_hours": 0.2, "longest_run": "Our DFT code, PBE single point with band energies (22 atoms, 16 k-points, bands at 22 k-points): 55 s on 4 vCPUs (Intel Xeon)"}, {"method": "PBEsol", "program": "our DFT code", "values": {"formation energy": 0.003}, "vCPU_hours": 0.16, "longest_run": "Our DFT code, PBEsol single point with band energies (22 atoms, 16 k-points, bands at 18 k-points): 48 s on 4 vCPUs (Intel Xeon)"}, {"method": "revPBE", "program": "our DFT code", "values": {"formation energy": -0.074}, "vCPU_hours": 0.18, "longest_run": "Our DFT code, revPBE relaxation (22 atoms, 16 k-points, 6 steps): 44 s on 4 vCPUs (Intel Xeon)"}, {"method": "RPBE", "program": "our DFT code", "values": {"formation energy": -0.092}, "vCPU_hours": 0.21, "longest_run": "Our DFT code, RPBE single point with band energies (22 atoms, 16 k-points, bands at 22 k-points): 64 s on 4 vCPUs (Intel Xeon)"}], "GGAs with dispersion forces": [{"method": "BEEF-vdW", "program": "VASP 6.6.1", "values": {"formation energy": -0.148}}, {"method": "optB86b-vdW", "program": "VASP 6.6.1", "values": {"formation energy": -0.087}}, {"method": "optB88-vdW", "program": "VASP 6.6.1", "values": {"formation energy": -0.138}}, {"method": "PBE+D3", "program": "our DFT code", "values": {"formation energy": -0.045}, "vCPU_hours": 0.2, "longest_run": "Our DFT code, PBE+D3 single point with band energies (22 atoms, 16 k-points, bands at 22 k-points): 56 s on 4 vCPUs (Intel Xeon)"}, {"method": "rev-vdW-DF2", "program": "VASP 6.6.1", "values": {"formation energy": -0.079}}, {"method": "revPBE+D3", "program": "our DFT code", "values": {"formation energy": -0.038}, "vCPU_hours": 0.19, "longest_run": "Our DFT code, revPBE+D3 relaxation (22 atoms, 16 k-points, 6 steps): 40 s on 4 vCPUs (Intel Xeon)"}, {"method": "rVV10", "program": "VASP 6.6.1", "values": {"formation energy": -0.107}}, {"method": "vdW-DF-cx", "program": "VASP 6.6.1", "values": {"formation energy": -0.058}}, {"method": "vdW-DF2", "program": "VASP 6.6.1", "values": {"formation energy": -0.255}}, {"method": "vdW-DF3-opt2", "program": "VASP 6.6.1", "values": {"formation energy": -0.077}}], "meta-GGAs": [{"method": "LAK", "program": "VASP 6.6.1", "values": {"formation energy": -0.151}}, {"method": "MS2", "program": "VASP 6.6.1", "values": {"formation energy": -0.038}}, {"method": "revTPSS", "program": "VASP 6.6.1", "notes": ["In our tests this functional took one or more elements, which it isn't run on, to energies that seem too low by over 0.1 eV per atom. A compound could do the same."], "values": {"formation energy": -0.077}}, {"method": "r²SCAN", "program": "our DFT code", "values": {"formation energy": -0.121, "cohesive energy": 4.88}, "vCPU_hours": 0.15, "longest_run": "Our DFT code, r²SCAN single point (22 atoms, 16 k-points, spin-polarised): 43 s on 4 vCPUs (Intel Xeon)"}, {"method": "r²SCAN", "program": "VASP 6.6.1", "values": {"formation energy": -0.122, "cohesive energy": 4.88}}, {"method": "r²SCAN+D3", "program": "our DFT code", "values": {"formation energy": -0.116}, "vCPU_hours": 0.18, "longest_run": "Our DFT code, r²SCAN+D3 single point (22 atoms, 16 k-points, spin-polarised): 40 s on 4 vCPUs (Intel Xeon)"}, {"method": "r²SCAN+D4", "program": "our DFT code", "values": {"formation energy": -0.114}, "vCPU_hours": 0.27, "longest_run": "Our DFT code, r²SCAN+D4 single point with band energies (22 atoms, 16 k-points, bands at 18 k-points): 46 s on 4 vCPUs (Intel Xeon)"}, {"method": "r²SCAN+rVV10", "program": "our DFT code", "values": {"formation energy": -0.107, "cohesive energy": 4.94}, "vCPU_hours": 0.19, "longest_run": "Our DFT code, r²SCAN+rVV10 single point (22 atoms, 16 k-points, spin-polarised): 44 s on 4 vCPUs (Intel Xeon)"}, {"method": "SCAN", "program": "VASP 6.6.1", "values": {"formation energy": -0.112}}], "hybrid functionals": [{"method": "B3LYP", "program": "our DFT code", "values": {"formation energy": -0.193}, "vCPU_hours": 0.34, "longest_run": "Our DFT code, r²SCAN single point (22 atoms, 16 k-points, spin-polarised): 43 s on 4 vCPUs (Intel Xeon)"}, {"method": "HSE06", "program": "our DFT code", "values": {"formation energy": -0.063}, "vCPU_hours": 0.4, "longest_run": "Our DFT code, r²SCAN single point (22 atoms, 16 k-points, spin-polarised): 43 s on 4 vCPUs (Intel Xeon)"}, {"method": "HSE06+D3", "program": "our DFT code", "values": {"formation energy": -0.046}, "vCPU_hours": 0.49, "longest_run": "Our DFT code, r²SCAN+rVV10 single point (22 atoms, 16 k-points, spin-polarised): 44 s on 4 vCPUs (Intel Xeon)"}, {"method": "HSEsol", "program": "our DFT code", "values": {"formation energy": -0.022}, "vCPU_hours": 0.71, "longest_run": "Our DFT code, HSEsol relaxation (22 atoms, 2×2×2 k-mesh, 3 steps): 71 s on 16 vCPUs (AMD EPYC)"}, {"method": "PBE0", "program": "our DFT code", "values": {"formation energy": -0.071}, "vCPU_hours": 0.36, "longest_run": "Our DFT code, r²SCAN single point (22 atoms, 16 k-points, spin-polarised): 43 s on 4 vCPUs (Intel Xeon)"}, {"method": "r²SCAN0", "program": "our DFT code", "values": {"formation energy": -0.121}, "vCPU_hours": 0.39, "longest_run": "Our DFT code, r²SCAN single point (22 atoms, 16 k-points, spin-polarised): 43 s on 4 vCPUs (Intel Xeon)"}, {"method": "r²SCANh", "program": "our DFT code", "values": {"formation energy": -0.121}, "vCPU_hours": 0.38, "longest_run": "Our DFT code, r²SCAN single point (22 atoms, 16 k-points, spin-polarised): 43 s on 4 vCPUs (Intel Xeon)"}]}, "without_a_value": [{"methods": ["AM05 in VASP"], "why": "It ran, and gave no value of this that we count. Its report says: Elemental C couldn't be calculated in AM05, so there is no formation energy."}, {"methods": ["OFR2 in VASP"], "why": "Our set-up doesn't run it."}]}